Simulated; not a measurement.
{"formula": "MgSiO3", "space_group": "Pna2_1", "property": "spin–orbit splittings at the band edges", "method": {"name": "r²SCAN with spin–orbit coupling", "program": "dft", "known_error": "In our tests on 11 semiconductors with no atom heavier than tellurium, r²SCAN's split-off energies were typically 5% under the measured ones (in Carrier and Wei, arXiv:cond-mat/0403409), while its gaps are usually too narrow, and its spin splittings have had only one test against measurement (Sakano et al., arXiv:1205.3005)."}, "notes": ["The bands, and so the gap, were made self-consistent with spin–orbit coupling, with no atom moved.", "The remaining notes are on the crystal's structure and ground state.", "The gap in r²SCAN is typically 20 to 30% too narrow, by our tests."], "structure": {"cell": {"a": 5.199, "b": 8.83, "c": 9.158}, "sites": [["Mg", "4a", 0.2191, 0.1528, 0], ["Mg", "4a", 0.2192, 0.5085, 0.0049], ["Si", "4a", 0.0678, 0.3383, 0.2988], ["Si", "4a", 0.1288, 0.8391, 0.2037], ["O", "4a", 0.0391, 0.9904, 0.1228], ["O", "4a", 0.0596, 0.3367, 0.1226], ["O", "4a", 0.1012, 0.496, 0.3794], ["O", "4a", 0.0757, 0.2948, 0.6489], ["O", "4a", 0.1177, 0.841, 0.3807], ["O", "4a", 0.2227, 0.7121, 0.859]], "relaxed_in": "r²SCAN", "starting_structure": "a calculated one from the Alexandria database"}, "values": {"r²SCAN_gap_without_the_coupling_eV": 5.68, "r²SCAN_gap_with_the_coupling_eV": 5.68, "valence_top_at": "Γ", "conduction_bottom_at": "Γ", "valence_spin_splitting_meV": 0, "valence_spin_splitting_coefficient_α_eV_Å": "under 0.05", "conduction_spin_splitting_meV": 0, "conduction_spin_splitting_coefficient_α_eV_Å": "under 0.05"}, "measured": ["Measured on MgSiO3 (enstatite, Pbca): band gap 8.8 eV (300 K, normal-incidence specular reflectance)."], "ground_state": {"method": "r²SCAN", "program": "dft", "energy_above_hull_meV_per_atom": 7, "magnetic_order": "none"}, "notes_on_the_results": {"notes": ["Without the coupling, neither edge is a threefold level that lies clear of the other bands, so no split-off energy is given.", "Spins at the valence edge: the band's two branches lie within 1 meV of each other. Near Γ they have no splitting that is linear in k, or one with a coefficient under 0.05 eV Å.", "Spins at the conduction edge: the band's two branches lie within 1 meV of each other. Near Γ they have no splitting that is linear in k, or one with a coefficient under 0.05 eV Å.", "The remaining notes are on the crystal's structure and ground state.", "The crystal lies 7 meV per atom above another structure of this formula, a measured one (COD 1548551) in space group P2_1/c."]}, "run_times": {"this_property": ["r²SCAN+SOC single point with band energies (40 atoms, 24 k-points, with a search for the band edges over many further k-points): 2.4 min on 16 vCPUs (AMD EPYC)."]}}